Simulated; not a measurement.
{"formula": "MnNi2Ge3", "space_group": "Cmmm", "property": "plasma frequency and Fermi velocity", "method": {"name": "r²SCAN", "program": "The DFT code and BoltzTraP2 26.3.1", "known_error": "In our tests on 28 metals, its plasma frequencies missed the measured ones by 13% in the median and were mostly too high, most of all in the magnets Fe and FeSn, at 1.7 and 2.6 times the measured."}, "notes": ["BoltzTraP2 interpolated the bands from 1380 irreducible k-points. The sums over the Fermi surface are at 300 K, without spin–orbit coupling. The plasma frequency is Drude's, unscreened. All electrons are taken to have one mean free path λ, which isn't calculated. Correlations that make electrons heavier are left out.", "These are the figures of the magnetic order that is given, and can change much with that order.", "The remaining notes are on the crystal's structure and ground state.", "r²SCAN can give a metal moments that are too large, or that the real one lacks, and can choose the wrong order."], "values": {"plasma_frequency_eV": 4.05, "rms_fermi_velocity_1e5_m_per_s": 4.07, "resistivity_times_mean_free_path_1e-16_ohm_m2": 13.8, "lowest_plasma_frequency_eV": 2.24, "highest_plasma_frequency_eV": 6.04, "resistivity_times_mean_free_path_along_best_axis_1e-16_ohm_m2": 6.88, "resistivity_times_mean_free_path_along_worst_axis_1e-16_ohm_m2": 32.1}, "structure": {"cell": {"a": 4.981, "b": 8.961, "c": 3.932}, "sites": [["Mn", "2a", 0, 0, 0], ["Ni", "4e", 0.25, 0.25, 0], ["Ge", "2b", 0.5, 0, 0], ["Ge", "4j", 0, 0.1738, 0.5]], "relaxed_in": "r²SCAN", "starting_structure": "a calculated one from the Open Quantum Materials Database"}, "ground_state": {"method": "r²SCAN", "program": "dft", "energy_above_hull_meV_per_atom": 121, "magnetic_order": "antiferromagnetic"}, "notes_on_the_results": {"notes": ["The plasma frequency is 6.04 eV along c, 2.78 along b and 2.24 along a, with a root mean square of 4.05. On their own k-mesh, these sums have 0.55 states per eV and atom at the Fermi level.", "The resistivity times λ is 6.88 × 10⁻¹⁶ Ω m² along c, 24.5 along b and 32.1 along a, with a harmonic mean of 13.8."]}, "run_times": {"this_property": ["r²SCAN single point with band energies, 9 runs (12 atoms, 504 k-points, spin-polarised): from 23 s (bands at 460 k-points) to 71 s (bands at 320 k-points) on 16 vCPUs, summing to 5.5 min.", "BoltzTraP2, band interpolation and Boltzmann transport, 4 runs (12 atoms, 18 bands): from 7 s (210 irreducible k-points) to 22 s (1,380 irreducible k-points) on 4 vCPUs (AMD EPYC), summing to 49 s.", "Together these used 90 vCPU-minutes."]}}